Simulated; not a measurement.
{"formula": "Bi2MnS4", "space_group": "Fd-3m", "property": "phonon spectrum", "method": {"name": "harmonic phonons by finite displacements in r²SCAN+rVV10", "program": "The DFT code for the forces and phonopy 4.13 for the interpolation, with our own scripts for the force constants and sums", "known_error": "In our tests of r²SCAN on magnetic insulators, mostly with a U, the highest optical frequency at Γ, without any longitudinal shift, was typically 1% from the measured one and at worst 35% (17 crystals), and the entropy, which lacks the spins' part, up to 22% too low (4)."}, "notes": ["The force constants are from frozen waves at 3 distinct wavevectors, on a superlattice that is at least 15 Å across.", "The LO–TO splitting is from Born charges and ε∞ found by perturbation theory with PBEsol+U, on the crystal as relaxed in PBEsol+U, with a U of 3.9 eV on Mn, so the longitudinal modes and the highest frequency are less sure than the rest.", "The sums over the modes are given whether or not the crystal survives to each temperature, and leave out anharmonicity, thermal expansion and the spins' part.", "An instability between the calculated wavevectors could be missed, as could a weak one to a uniform strain.", "The Debye temperature is that of a Debye spectrum with the same mean frequency, and can lie far from the usual one, which rests on the sound waves.", "The dispersion's lines are in the reciprocal axes of the conventional cell, and run from Γ up to the wave that doubles the primitive cell. A point with * is interpolated, which is least sure for the lowest branches, and can make a real mode imaginary. At ζ = 0 the longitudinal modes have their shift for that direction.", "The vibrations are calculated without spin–orbit coupling, which can shift them with such heavy atoms.", "The remaining notes are on the crystal's structure and ground state.", "Without spin–orbit coupling, the gap in r²SCAN+rVV10 of a compound of Pb, Bi or Po can be far wider than the real one, as it is in PbTe and Bi₂Te₃.", "With spin–orbit coupling a gap in r²SCAN+rVV10 is usually too narrow, so it needn't be nearer the real one than the gap without.", "r²SCAN+rVV10 can choose the wrong magnetic order, or give one to a crystal that really has none."], "caution": "The crystal's structure or ground state is in some doubt; see the notes after the results.", "structure": {"origin_choice": 2, "cell": {"a": 11.227}, "sites": [["Bi", "16c", 0, 0, 0], ["Mn", "8b", 0.375, 0.375, 0.375], ["S", "32e", 0.2505, 0.2505, 0.2505]], "relaxed_in": "r²SCAN+rVV10", "starting_structure": "a calculated one from the Alexandria database"}, "values": {"has_imaginary_modes": false, "highest_frequency_cm-1": 313, "optical_frequencies_at_gamma_cm-1": [24, 24, 24, 53, 53, 66, 66, 66, 127, 130, 130, 130, 141, 141, 141, 141, 141, 141, 154, 154, 167, 167, 167, 199, 199, 199, 205, 205, 230, 230, 230, 261, 261, 261, 267, 294, 294, 294, 308], "frequencies_at_zone_boundary_cm-1": {"L": [23, 28, 28, 46, 46, 47, 47, 66, 66, 76, 84, 86, 122, 132, 132, 135, 138, 138, 142, 142, 151, 157, 157, 166, 166, 191, 191, 202, 202, 204, 214, 222, 228, 228, 264, 268, 268, 285, 285, 286, 307, 313], "X": [33, 33, 43, 43, 46, 46, 67, 67, 70, 70, 94, 94, 124, 124, 140, 140, 146, 146, 148, 148, 152, 152, 171, 171, 172, 172, 190, 190, 200, 200, 210, 210, 230, 230, 274, 274, 275, 275, 285, 285, 299, 299]}, "dispersion_cm-1": {"(ζ, 0, 0)": {"ζ = 0": [0, 0, 0, 24, 24, 24, 53, 53, 66, 66, 66, 127, 130, 130, 130, 141, 141, 141, 141, 141, 154, 154, 162, 167, 167, 196, 199, 199, 199, 205, 205, 230, 230, 230, 261, 261, 267, 294, 294, 294, 303, 308], "ζ = 1/2*": [27, 27, 32, 32, 34, 48, 57, 59, 67, 67, 78, 99, 124, 124, 135, 143, 143, 145, 150, 152, 154, 154, 160, 161, 161, 188, 195, 195, 201, 201, 203, 227, 231, 231, 266, 266, 268, 288, 288, 295, 301, 308], "ζ = 1": [33, 33, 43, 43, 46, 46, 67, 67, 70, 70, 94, 94, 124, 124, 140, 140, 146, 146, 148, 148, 152, 152, 171, 171, 172, 172, 190, 190, 200, 200, 210, 210, 230, 230, 274, 274, 275, 275, 285, 285, 299, 299]}, "(ζ, ζ, 0)": {"ζ = 0": [0, 0, 0, 24, 24, 24, 53, 53, 66, 66, 66, 127, 130, 130, 130, 141, 141, 141, 141, 141, 154, 154, 162, 167, 167, 196, 199, 199, 199, 205, 205, 230, 230, 230, 261, 261, 267, 294, 294, 294, 303, 308], "ζ = 1/2*": [27, 29, 36, 40, 43, 48, 55, 67, 70, 75, 79, 87, 125, 126, 132, 140, 142, 143, 144, 151, 156, 158, 162, 165, 166, 181, 185, 192, 202, 205, 213, 219, 230, 232, 262, 269, 274, 279, 284, 293, 305, 307], "ζ = 1": [33, 33, 43, 43, 46, 46, 67, 67, 70, 70, 94, 94, 124, 124, 140, 140, 146, 146, 148, 148, 152, 152, 171, 171, 172, 172, 190, 190, 200, 200, 210, 210, 230, 230, 274, 274, 275, 275, 285, 285, 299, 299]}, "(ζ, ζ, ζ)": {"ζ = 0": [0, 0, 0, 24, 24, 24, 53, 53, 66, 66, 66, 127, 130, 130, 130, 141, 141, 141, 141, 141, 154, 154, 162, 167, 167, 196, 199, 199, 199, 205, 205, 230, 230, 230, 261, 261, 267, 294, 294, 294, 303, 308], "ζ = 1/4*": [21, 21, 23, 33, 33, 53, 53, 53, 66, 66, 75, 100, 124, 124, 131, 140, 140, 140, 149, 149, 154, 154, 157, 167, 167, 192, 192, 202, 203, 203, 203, 229, 231, 231, 264, 265, 265, 289, 290, 290, 307, 310], "ζ = 1/2": [23, 28, 28, 46, 46, 47, 47, 66, 66, 76, 84, 86, 122, 132, 132, 135, 138, 138, 142, 142, 151, 157, 157, 166, 166, 191, 191, 202, 202, 204, 214, 222, 228, 228, 264, 268, 268, 285, 285, 286, 307, 313]}}, "density_of_states": {"bin_width_cm-1": 20, "percent_of_modes": [0, 8, 8, 8, 4, 0, 10, 15, 8, 6, 9, 6, 0, 8, 7, 4]}, "mean_frequency_cm-1": 160, "mean_frequency_by_element_cm-1": {"Bi": 75, "Mn": 152, "S": 203}, "debye_temperature_of_the_mean_frequency_K": 306, "widest_gap_cm-1": 28, "branch_groups": [{"branches": 34, "range_cm-1": [0, 233], "kinetic_energy_percent": {"S": 50, "Bi": 35, "Mn": 15}}, {"branches": 8, "range_cm-1": [261, 313], "kinetic_energy_percent": {"S": 87, "Mn": 11}}], "zero_point_energy_meV_per_atom": 29.7, "vibrational_free_energy_meV_per_atom": {"50 K": 29, "100 K": 23, "200 K": 1, "298 K": -32, "600 K": -177, "1000 K": -429}, "vibrational_entropy_J_per_K_mol_atoms": {"50 K": 5.9, "100 K": 14.4, "200 K": 27.9, "298 K": 37.0, "600 K": 53.8, "1000 K": 66.5}, "isochoric_heat_capacity_J_per_K_mol_atoms": {"50 K": 8.5, "100 K": 16.2, "200 K": 21.9, "298 K": 23.5, "600 K": 24.6, "1000 K": 24.8}, "isochoric_specific_heat_at_298_K_J_per_g_K": 0.273, "mean_on_site_force_constant_N_per_m": {"Bi": 102, "Mn": 88, "S": 86}, "rms_displacement_along_one_axis_at_298_K_Å": {"Bi": 0.127, "Mn": 0.114, "S": 0.114}, "rms_displacement_along_one_axis_at_0_K_Å": {"Bi": 0.039, "Mn": 0.05, "S": 0.056}}, "ground_state": {"method": "r²SCAN+rVV10", "program": "dft", "energy_above_hull_meV_per_atom": 49, "magnetic_order": "antiferromagnetic"}, "notes_on_the_results": {"notes": ["The optical frequencies at Γ are without the shift of the longitudinal modes, which takes none above the highest.", "The zone's boundary is listed only where a wave doubles the cell. The softest mode there has 94% of its kinetic energy on Bi, and moves the atoms mostly across the wavevector. Bi moves furthest.", "The forces are those of its calculated antiferromagnetic order at 0 K.", "The remaining notes are on the crystal's structure and ground state.", "Another structure of this formula, one built by analogy with a form of MnSb₂S₄, in space group C2/m, lies 49 meV per atom below the crystal."]}, "run_times": {"this_property": ["r²SCAN+rVV10 single point (14 atoms, 4×4×4 k-mesh, spin-polarised): 33 s on 4 vCPUs (AMD EPYC).", "r²SCAN+rVV10 single point, 14 runs (spin-polarised): from 16 s (14 atoms, 4×4×4 k-mesh) to 95 s (28 atoms, 32 k-points) on 16 vCPUs, summing to 9.2 min.", "PBEsol+U single point, 2 runs (14 atoms, spin-polarised): 8 s (3×3×3 k-mesh) and 13 s (5×5×5 k-mesh) on 4 vCPUs (Intel Xeon).", "PBEsol+U relaxation (14 atoms, 3×3×3 k-mesh, spin-polarised, 5 steps): 13 s on 4 vCPUs (Intel Xeon).", "PBEsol+U single point with band energies, 2 runs (14 atoms, 5×5×5 k-mesh, spin-polarised): 16 s (bands at 8 k-points) and 23 s (bands at 21 k-points) on 4 vCPUs (Intel Xeon).", "PBEsol+U DFPT permittivity and Born charges with their ground state (14 atoms, 4×4×4 k-mesh, further k-points of its own for the field's response, spin-polarised): 31 s on 16 vCPUs (Intel Xeon).", "phonopy, phonon spectrum and thermal properties from given force constants (14 atoms): 4 s on 4 vCPUs (Intel Xeon).", "phonopy, phonon density of states from given force constants (14 atoms): 2 s on 4 vCPUs (Intel Xeon).", "phonopy, phonon dispersion from given force constants (14 atoms): 2 s on 4 vCPUs (Intel Xeon).", "Together these used 2.7 vCPU-hours."]}}